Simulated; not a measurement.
{"material": "amorphous SiO₂/largely crystalline HfO₂ with an oxide layer of In, at 10.9×10¹⁴ cations/cm²", "family": "thinner and thicker dipole layers between amorphous silica and largely crystalline hafnia", "design": {"dopant": "In", "codopant": null, "share": 50, "cations": 12}, "added_cations_1e14_per_cm2": {"In": 10.88}, "method": "Learned potentials made this structure. NEP89 quenched the two films, and PET-MAD relaxed them, and then, with every mass set to 25 u, melted the middle of the stack at 5000 K, held it at 3200 K for 4.5 ps, cooled it to 1400 K in 9 ps and then to 100 K, and relaxed it. r²SCAN at 500 eV (PAW, Γ point, dipole correction) then relaxed it for up to 12 steps, towards 0.12 eV/Å. Atoms tagged 0 stayed where the potentials put them, and those tagged 2 moved as one body. The undoped stacks' and crystalline oxides' values were calculated beforehand in the DFT code, with the same PAW files. A threshold shift is the vacuum step of a blank, which is the same stack with a layer of HfO₂, less this stack's. The blank's layer has as many cations as this one. What HSE06 adds to the blank is taken from a blank with eight. No cell was tested for whether bonds still join the silica to the hafnia.", "check_against_measurements": "At this dose the method failed its check. With La, Al and Y, mean shifts from the blank were 0.37 V off, where predicting no shift gives 0.29, though the three came out in the measured order. From the stack with no layer, which wasn't the check's zero, they were 0.20 V off. The measured values were interpolated or scaled from other doses, and the other elements and quantities are unchecked at this one. No measured shift was compared for In.", "limits": "There is no silicon channel, gate metal or fixed charge, and the layer was put at the interface by hand. The potentials have no explicit long-range electrostatics. PET-MAD's energies favour large dipoles more than r²SCAN's do, so it probably exaggerates differences between layers. The slab's free faces can set its gap. The melt's height is fixed by an assumed volume for each oxide, which the added thickness mostly repeats.", "note": "This is one small glass. Its step scatters from glass to glass by 0.6 to 1.2 V, depending on the layer, so only the mean of many is a prediction. A state's shares are as the DFT code divides it among the atoms, and another division would give other shares.", "zero_of_the_shifts": "The blank only adds HfO₂ to HfO₂, which should shift nothing, yet its vacuum step lies 0.41 ± 0.05 V from that of the stack with no layer, for an unknown cause. So the zero of these shifts is unsure by about that much, and those from the blank were mostly more negative than the measured ones. This layer's mean shift is negative from the blank and positive from the stack with no layer, so the calculation doesn't show which way it moves a threshold.", "threshold_shift_of_all_cells_V": {"mean": -0.212, "standard_error": 0.07, "cells": 126, "mean_from_the_stack_with_no_layer": 0.197}, "r2SCAN": {"vacuum_step_hafnia_less_silica_eV": -1.493, "slab_gap_eV": 1.867, "highest_filled_state_shares": {"O": 0.95, "Si": 0.01, "Hf": 0.0, "In": 0.04}, "lowest_empty_state_shares": {"O": 0.54, "Si": 0.02, "Hf": 0.02, "In": 0.42}, "threshold_shift_V": -0.301, "largest_force_left_eV_per_angstrom": 0.069, "dopants": {"In": {"effective_coordination_number": 4.52, "oxygen_bond_angstrom": 2.135, "share_of_its_oxygens_on_Si": 0.45, "share_of_its_oxygens_on_Hf": 0.35}}, "Si_O_Si_bridges": 41, "oxygens_on_one_Si": 14, "O_O_bonds": 0}, "structure_from_the_learned_potentials": {"cell_angstrom": [10.5, 10.5, 31.0], "elements": "O O O O O O O O O O Si O O Si O Si O Si Si Si O O Si O Si Si O O O O O O O O O Si Si Si Si O O O O Si Si Si Si O O O O O O Si O Si Si Si O Si Si O O O Si O O O O O O O O O Hf O O Hf O O O O Hf Hf O Hf Hf O O O O O O O Hf Hf Hf O O O Hf O O O O Hf O O O O O Hf Hf O O O O Hf O O O Hf Hf O O Hf Hf O O O Hf O Hf O O Hf Hf O Hf O Hf O O O In In O O In In O O In In O O O O In O O O O In O In In O O O In O In O", "tags": "111111010110011001101100110001111110100000001100101011010100010101000000212212122222111121121111122112211112221212222211212122112222211111212211111111111111111111111111111111", "positions_angstrom": [[9.96, 4.04, 13.68], [6.978, 6.493, 12.855], [9.56, 0.018, 11.157], [1.588, 0.011, 10.307], [9.566, 5.785, 11.623], [0.649, 6.321, 13.852], [4.453, 9.65, 7.091], [8.764, 1.522, 15.615], [8.537, 1.467, 6.642], [7.925, 7.363, 10.56], [6.856, 7.66, 11.794], [7.376, 3.233, 5.329], [0.946, 4.693, 7.331], [4.258, 4.246, 11.668], [5.663, 0.063, 10.83], [6.876, 3.673, 9.253], [5.668, 2.308, 6.854], [6.779, 2.596, 12.766], [1.559, 3.223, 10.887], [7.638, 4.477, 6.37], [7.565, 4.723, 10.264], [6.991, 2.104, 9.698], [7.037, 1.801, 6.114], [3.736, 7.984, 9.15], [10.026, 0.634, 15.085], [0.031, 10.318, 9.854], [4.227, 7.091, 6.743], [0.634, 2.072, 6.923], [2.06, 8.692, 7.224], [10.164, 0.782, 13.501], [4.153, 5.457, 10.54], [5.386, 7.693, 11.066], [0.404, 2.243, 11.474], [1.246, 4.613, 11.72], [4.294, 6.233, 15.392], [10.15, 5.696, 7.355], [7.704, 6.939, 16.935], [1.544, 3.213, 7.66], [5.978, 0.838, 9.501], [6.539, 0.26, 5.737], [0.088, 8.867, 9.057], [5.784, 6.479, 8.72], [7.687, 3.846, 7.868], [4.573, 2.698, 7.98], [5.707, 10.285, 12.429], [4.718, 6.829, 9.895], [0.469, 8.68, 7.475], [9.09, 5.178, 6.23], [6.856, 9.118, 12.564], [5.279, 3.87, 8.895], [4.2, 9.911, 12.837], [10.352, 9.984, 6.699], [3.154, 3.094, 11.272], [9.674, 1.373, 12.072], [9.738, 0.863, 8.829], [0.079, 5.182, 12.734], [5.798, 6.813, 7.112], [8.683, 5.93, 10.28], [4.536, 1.378, 8.936], [9.944, 0.983, 7.229], [3.575, 8.362, 7.561], [6.896, 6.137, 18.131], [6.461, 5.6, 6.283], [4.09, 4.984, 13.107], [6.073, 9.755, 6.954], [5.703, 3.409, 11.802], [9.519, 5.755, 8.848], [6.605, 8.215, 6.802], [3.15, 3.108, 7.319], [6.627, 10.364, 8.37], [1.504, 2.949, 9.248], [10.481, 7.232, 6.958], [4.639, 1.306, 23.853], [9.333, 7.052, 17.044], [1.137, 8.027, 25.243], [1.134, 9.281, 23.66], [5.693, 3.647, 17.287], [6.386, 5.442, 24.143], [1.008, 7.639, 19.97], [1.139, 6.555, 23.855], [6.385, 4.068, 25.613], [8.133, 9.283, 23.66], [9.886, 5.444, 24.143], [4.639, 2.775, 25.245], [4.597, 10.406, 19.967], [1.114, 3.769, 21.501], [9.861, 1.109, 20.26], [9.872, 5.167, 22.02], [8.136, 6.558, 23.853], [3.023, 7.89, 21.454], [4.617, 2.391, 19.781], [1.14, 4.029, 23.663], [6.389, 7.87, 21.81], [6.322, 2.649, 21.722], [2.713, 6.356, 20.078], [1.175, 8.984, 21.556], [2.813, 1.114, 20.262], [2.888, 1.628, 25.67], [2.886, 4.068, 25.621], [1.092, 10.427, 20.2], [8.09, 3.747, 21.568], [9.882, 1.629, 25.67], [2.888, 6.879, 25.671], [6.439, 5.174, 21.966], [8.214, 5.073, 20.022], [6.467, 6.476, 20.265], [1.035, 5.132, 20.017], [6.386, 9.319, 25.618], [8.137, 1.311, 23.844], [4.637, 6.557, 23.851], [2.936, 10.391, 21.985], [9.884, 0.193, 24.144], [4.59, 3.831, 21.481], [6.385, 6.876, 25.67], [9.886, 6.879, 25.669], [4.643, 9.282, 23.658], [4.634, 4.03, 23.662], [2.886, 0.193, 24.143], [2.84, 5.132, 21.942], [9.832, 2.634, 21.67], [1.136, 1.306, 23.86], [4.703, 9.033, 21.5], [4.638, 8.027, 25.243], [9.839, 10.393, 22.006], [2.887, 9.32, 25.612], [8.137, 2.777, 25.239], [6.373, 1.174, 20.276], [4.675, 5.293, 20.081], [8.137, 4.035, 23.657], [6.391, 1.626, 25.668], [8.136, 8.027, 25.244], [9.885, 4.07, 25.614], [6.389, 0.19, 24.142], [2.858, 2.629, 21.647], [8.117, 10.407, 20.072], [9.894, 6.478, 20.442], [8.163, 9.021, 21.572], [7.965, 2.495, 19.785], [1.137, 2.778, 25.247], [6.367, 10.435, 21.957], [2.888, 5.44, 24.148], [9.882, 9.32, 25.615], [3.054, 6.464, 18.18], [2.472, 7.555, 12.116], [2.834, 9.361, 11.404], [0.925, 2.389, 17.603], [9.411, 3.786, 17.159], [2.567, 0.886, 18.155], [5.904, 5.505, 14.238], [8.701, 3.736, 15.22], [9.875, 0.949, 18.213], [9.626, 9.629, 15.626], [4.464, 1.911, 17.544], [2.371, 10.073, 16.416], [6.166, 1.151, 13.187], [8.232, 7.623, 20.041], [4.399, 10.356, 16.577], [6.917, 3.572, 14.09], [5.383, 9.265, 18.034], [6.44, 0.699, 18.119], [7.475, 5.923, 15.65], [1.887, 8.322, 15.442], [9.913, 7.869, 21.913], [4.031, 5.061, 17.131], [5.168, 7.959, 19.607], [2.853, 6.796, 13.925], [10.45, 7.639, 15.443], [2.837, 3.313, 17.087], [0.961, 1.058, 15.794], [1.073, 2.444, 19.803], [7.605, 3.998, 18.204], [8.281, 2.228, 12.193], [8.28, 0.025, 17.251], [7.148, 8.536, 17.023]]}, "structure_after_r2SCAN": {"cell_angstrom": [10.5, 10.5, 31.0], "elements": "O O O O O O O O O O Si O O Si O Si O Si Si Si O O Si O Si Si O O O O O O O O O Si Si Si Si O O O O Si Si Si Si O O O O O O Si O Si Si Si O Si Si O O O Si O O O O O O O O O Hf O O Hf O O O O Hf Hf O Hf Hf O O O O O O O Hf Hf Hf O O O Hf O O O O Hf O O O O O Hf Hf O O O O Hf O O O Hf Hf O O Hf Hf O O O Hf O Hf O O Hf Hf O Hf O Hf O O O In In O O In In O O In In O O O O In O O O O In O In In O O O In O In O", "tags": "111111010110011001101100110001111110100000001100101011010100010101000000212212122222111121121111122112211112221212222211212122112222211111212211111111111111111111111111111111", "positions_angstrom": [[10.0, 3.894, 13.489], [6.961, 6.448, 12.765], [9.484, -0.042, 11.081], [1.563, 0.007, 10.328], [9.572, 5.797, 11.597], [0.69, 6.168, 13.798], [4.453, 9.65, 7.091], [8.686, 1.316, 15.41], [8.537, 1.467, 6.642], [7.928, 7.376, 10.524], [6.849, 7.649, 11.748], [7.376, 3.233, 5.329], [0.946, 4.693, 7.331], [4.226, 4.187, 11.619], [5.655, 0.041, 10.816], [6.876, 3.673, 9.253], [5.668, 2.308, 6.854], [6.719, 2.505, 12.691], [1.539, 3.167, 10.863], [7.638, 4.477, 6.37], [7.56, 4.724, 10.265], [6.993, 2.101, 9.687], [7.037, 1.801, 6.114], [3.736, 7.984, 9.15], [9.976, 0.456, 14.909], [0.019, 10.305, 9.836], [4.227, 7.091, 6.743], [0.634, 2.072, 6.923], [2.06, 8.692, 7.224], [10.163, 0.666, 13.35], [4.126, 5.423, 10.515], [5.373, 7.672, 11.043], [0.336, 2.215, 11.394], [1.253, 4.593, 11.609], [4.406, 6.166, 15.327], [10.15, 5.696, 7.355], [7.752, 6.714, 16.729], [1.544, 3.213, 7.66], [5.978, 0.838, 9.501], [6.539, 0.26, 5.737], [0.088, 8.867, 9.057], [5.784, 6.479, 8.72], [7.687, 3.846, 7.868], [4.573, 2.698, 7.98], [5.656, 10.225, 12.407], [4.699, 6.801, 9.883], [0.469, 8.68, 7.475], [9.09, 5.178, 6.23], [6.834, 9.089, 12.548], [5.279, 3.87, 8.895], [4.153, 9.824, 12.79], [10.352, 9.984, 6.699], [3.126, 3.021, 11.271], [9.624, 1.313, 11.978], [9.738, 0.863, 8.829], [0.097, 5.116, 12.642], [5.798, 6.813, 7.112], [8.677, 5.935, 10.264], [4.536, 1.378, 8.936], [9.944, 0.983, 7.229], [3.575, 8.362, 7.561], [6.836, 5.844, 17.784], [6.461, 5.6, 6.283], [4.079, 4.903, 13.068], [6.073, 9.755, 6.954], [5.668, 3.343, 11.729], [9.519, 5.755, 8.848], [6.605, 8.215, 6.802], [3.15, 3.108, 7.319], [6.627, 10.364, 8.37], [1.504, 2.949, 9.248], [10.481, 7.232, 6.958], [4.567, 0.926, 23.45], [9.364, 6.872, 17.004], [1.065, 7.647, 24.84], [1.062, 8.901, 23.256], [5.729, 3.371, 16.972], [6.314, 5.063, 23.739], [0.934, 7.306, 19.584], [1.067, 6.176, 23.452], [6.313, 3.688, 25.209], [8.061, 8.903, 23.257], [9.814, 5.064, 23.739], [4.567, 2.396, 24.841], [4.528, 10.066, 19.581], [1.047, 3.436, 21.117], [9.821, 0.77, 19.885], [9.803, 4.817, 21.612], [8.064, 6.178, 23.449], [2.954, 7.543, 21.061], [4.576, 2.065, 19.418], [1.068, 3.65, 23.26], [6.304, 7.508, 21.429], [6.266, 2.29, 21.352], [2.609, 6.026, 19.697], [1.1, 8.636, 21.157], [2.769, 0.778, 19.897], [2.816, 1.248, 25.267], [2.814, 3.689, 25.218], [1.047, 10.086, 19.806], [8.03, 3.398, 21.185], [9.81, 1.249, 25.267], [2.816, 6.499, 25.267], [6.345, 4.81, 21.551], [8.146, 4.736, 19.643], [6.378, 6.143, 19.88], [0.954, 4.783, 19.612], [6.314, 8.939, 25.215], [8.065, 0.931, 23.441], [4.565, 6.178, 23.448], [2.872, 10.029, 21.594], [9.812, -0.187, 23.74], [4.533, 3.482, 21.073], [6.313, 6.497, 25.266], [9.814, 6.499, 25.265], [4.571, 8.902, 23.254], [4.562, 3.651, 23.258], [2.814, -0.187, 23.739], [2.783, 4.783, 21.529], [9.768, 2.285, 21.291], [1.064, 0.926, 23.456], [4.63, 8.68, 21.107], [4.566, 7.647, 24.839], [9.768, 10.025, 21.599], [2.815, 8.94, 25.208], [8.065, 2.397, 24.836], [6.311, 0.835, 19.901], [4.597, 4.93, 19.617], [8.065, 3.655, 23.254], [6.319, 1.246, 25.264], [8.064, 7.648, 24.84], [9.813, 3.691, 25.211], [6.317, -0.189, 23.739], [2.803, 2.287, 21.276], [8.066, 10.055, 19.642], [9.818, 6.145, 20.022], [8.088, 8.667, 21.168], [7.908, 2.153, 19.416], [1.065, 2.399, 24.844], [6.311, 10.068, 21.549], [2.816, 5.061, 23.744], [9.81, 8.94, 25.212], [2.924, 6.2, 17.812], [2.482, 7.466, 12.056], [2.799, 9.272, 11.339], [0.925, 2.232, 17.302], [9.497, 3.569, 16.921], [2.557, 0.643, 17.822], [5.953, 5.409, 14.141], [8.746, 3.56, 14.995], [9.858, 0.688, 17.872], [9.626, 9.421, 15.41], [4.469, 1.648, 17.171], [2.338, 9.92, 16.108], [6.072, 1.099, 13.174], [8.142, 7.283, 19.66], [4.376, 10.122, 16.181], [6.905, 3.483, 13.99], [5.293, 8.958, 17.627], [6.356, 0.412, 17.771], [7.688, 5.749, 15.395], [1.893, 8.124, 15.289], [9.837, 7.513, 21.508], [4.113, 4.817, 16.96], [5.104, 7.636, 19.208], [2.908, 6.688, 13.851], [10.461, 7.433, 15.356], [2.877, 3.097, 16.8], [0.927, 0.906, 15.558], [1.026, 2.118, 19.456], [7.619, 3.664, 17.867], [8.216, 2.124, 12.138], [8.227, -0.252, 17.013], [7.14, 8.278, 16.743]]}, "run_times": ["melt and quench of 2 cells with the learned potential PET-MAD, 64 runs (174 atoms): 3,226 to 5,689 s each on 4 vCPUs (AMD EPYC, Intel Xeon).", "r²SCAN relaxation, 127 runs (174 atoms): 132 to 1,174 s each on 16 vCPUs (AMD EPYC, Intel Xeon).", "HSE06 single point, 4 runs (174 atoms): 539 to 1,012 s each on 16 vCPUs (AMD EPYC, Intel Xeon)."]}